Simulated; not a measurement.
{"formula": "RhInGe", "space_group": "P-62m", "property": "optical response and colour of a metal", "method": {"name": "r²SCAN", "program": "dft", "known_error": "In our tests on 21 metals, its reflectance near 633 nm missed the measured one by 4 percentage points in the median, but by 19 to 28 in copper, TiN and AuAl₂, and in an earlier test by 38 in VN."}, "notes": ["The spectrum is that of independent particles, without local fields or spin–orbit coupling. The free electrons' damping isn't calculated, but taken as 0.1 eV. The transitions between bands are smeared by 0.1 eV, and their lifetimes, which would smooth peaks and dips, are left out.", "A reflectance is a flat surface's at normal incidence, and the colour is that of its mirror reflection in daylight. They and ε are means over polarisations. The film is free-standing and has that mean ε, and the sunlight is AM1.5G. The sphere is far smaller than the wavelength, and a value for a range is a mean over photon energy.", "The lowest plasmon is taken as the first energy at which ε₁ rises through zero with an ε₂ under 2, or under 5 if that zero is sharp. The strongest peak of energy loss can lie far higher. Over 8 eV ε₁ often grazes zero, so the plasmon can be many eV wide, and another zero could have counted. Its energy hasn't been tested against measurement."], "values": {"unscreened_plasma_energy_of_free_electrons_eV": 4.04, "least_unscreened_plasma_energy_over_polarisations_eV": 3.88, "polarisation_of_plasmon_and_onset": "along c", "lowest_plasmon_eV": 16.01, "interband_onset_eV": null, "reflectance_percent": {"450 nm": 50, "550 nm": 50, "633 nm": 59, "650 nm": 62}, "permittivity_at_633_nm": {"ε1": -6.7, "ε2": 17}, "interband_ε2": {"0.5 eV": 99, "0.75 eV": 80, "1 eV": 40, "1.25 eV": 33, "1.5 eV": 28, "2 eV": 16, "3 eV": 14, "5 eV": 12}, "plasmonic_quality_−ε1/ε2_at_633_nm": 0.41, "colour_CIELAB": {"L*": 77, "a*": 4, "b*": 3, "C*": 5}, "sunlight_absorbed_by_an_opaque_piece_percent": 38, "daylight_through_a_10_nm_film_percent": 29, "width_of_hyperbolic_range_eV": 0.0, "absorption_of_a_small_sphere_in_water_um2_per_um3": {"400 to 700 nm": 17, "700 to 1350 nm": 4.5}, "mean_interband_ε2_from_800_to_2500_nm": 52}, "structure": {"cell": {"a": 6.999, "c": 3.659}, "sites": [["Rh", "1a", 0, 0, 0], ["Rh", "2d", "1/3", "2/3", 0.5], ["In", "3f", 0.3934, 0, 0], ["Ge", "3g", 0.7375, 0, 0.5]], "relaxed_in": "r²SCAN", "starting_structure": "a calculated one from the Alexandria database"}, "ground_state": {"method": "r²SCAN", "program": "dft", "energy_above_hull_meV_per_atom": 129, "magnetic_order": "none"}, "notes_on_the_results": {"notes": ["The free electrons' plasma energy is 4.04 eV (3.9 across c and 4.3 along c). The plasmon is given for light polarised along c, where the crystal conducts best. That polarisation's ε₁ first rises through zero at 1.11 eV, but with an ε₂ of 35 that is too damped to count as a plasmon. The lowest zero that is sharp, or has little loss, is the plasmon at 16.01 eV.", "Up to 8 eV, the mean ε₂ of the transitions between bands has a local peak of 14 at 5.2 eV. For light polarised along c, the ε₂ of the transitions between bands is already over 1 at 0.3 eV, the lowest energy that is looked at, so no onset is given. A clear window, in which it stays under 1 just above the plasmon, is looked for only where the plasmon lies under 5 eV.", "At 633 nm, depending on the polarisation, it reflects 57% across c and 65% along c, a contrast of 8 points.", "Between 0.5 and 5 eV, a small sphere of it in water absorbs with its most prominent peak at 4.32 eV, where its cross-section for each volume is 45 μm² per μm³ and ε is −1.6 + 8.9i for the polarisation that absorbs most. The sphere's plasmon needs ε₁ near −3.5 and a small ε₂.", "From 2.23 eV to 3.03 eV, ε₁ is negative for one polarisation and positive for another, and that is the widest of several such stretches. But to count as hyperbolic it has to be larger in size than ε₂ in both, and no such range is 0.05 eV wide. Within that stretch it comes nearest at 2.68 eV, where ε is 2.7 + 16i across c and −4.1 + 13i along c."]}, "run_times": {"this_property": ["r²SCAN single point with independent-particle optics (9 atoms, 588 k-points, 131 bands, k·p interpolation between the k-points): 2.4 min on 4 vCPUs (Intel Xeon)."]}}